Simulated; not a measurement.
{"formula": "Sr(HF2)F", "space_group": "P2_1/c", "property": "effective masses", "method": {"name": "r²SCAN without spin–orbit coupling or phonons, as the bare bands' conductivity masses, averaged over each edge's carriers at 300 K", "program": "The DFT code and BoltzTraP2 26.3.1", "known_error": "We have no test on bands as narrow as its holes', whose masses depend strongly on the functional, and whose real carriers often hop as small polarons, while in our tests the electrons' masses of 12 semiconductors were 8% off HSE06's."}, "notes": ["A carrier's mass is the harmonic mean over directions.", "The distance to the next band is the least at one k-point, among the states within 0.1 eV of the edge.", "Values are capped at 50 mₑ. A heavier mass is only rough, and the interpolation's noise can make it far too light.", "Coordinates of k are in the reciprocal axes of the conventional cell.", "The remaining notes are on the crystal's structure and ground state.", "The gap of a halide in r²SCAN is typically 25 to 35% too narrow, by our tests."], "caution": "The crystal's structure or ground state is in some doubt; see the notes after the results.", "structure": {"cell": {"a": 4.975, "b": 6.696, "c": 8.683, "beta": 110.2}, "sites": [["Sr", "4e", 0.1515, 0.1464, 0.2071], ["H", "4e", 0.2782, 0.5685, 0.062], ["F", "4e", 0.1042, 0.151, 0.9225], ["F", "4e", 0.2427, 0.6145, 0.9325], ["F", "4e", 0.3319, 0.5241, 0.1984]], "relaxed_in": "r²SCAN", "starting_structure": "a calculated one from the Alexandria database"}, "values": {"electron_mass_mₑ": 0.57, "electron_masses_by_direction_mₑ": {"at 4° from the normal to the bc plane": 0.54, "along b": 0.59, "at 4° from c": 0.6}, "electron_density_of_states_mass_mₑ": 0.57, "effective_density_of_conduction_states_at_300_K_per_cm3": 1.1e+19, "conduction_bottom_at": "Γ", "distance_to_the_next_conduction_band_eV": 1.76, "hole_mass_mₑ": 20, "hole_masses_by_direction_mₑ": {"at 4° from c": 9.7, "along b": 28, "at 4° from the normal to the bc plane": "over 50"}, "hole_density_of_states_mass_mₑ": 21, "effective_density_of_valence_states_at_300_K_per_cm3": 2.5e+21, "valence_top_at": "zone-boundary point k = (0.5, 0, 0)", "distance_to_the_next_valence_band_eV": 0.0}, "ground_state": {"method": "r²SCAN", "program": "dft", "energy_above_hull_meV_per_atom": 50, "magnetic_order": "none"}, "notes_on_the_results": {"notes": ["Holes, whose edge lies at the zone-boundary point k = (0.5, 0, 0): 9.65 mₑ at 4° from c, 28.3 along b and 75 at 4° from the normal to the bc plane, with a harmonic mean of 19.7. Their density-of-states mass, with all bands and valleys, is 21.2 mₑ. At the edge's own wavevector, the next band lies 0.01 eV lower. Among the states within 0.1 eV of the edge, that vertical distance falls to zero.", "The remaining notes are on the crystal's structure and ground state.", "The crystal's relaxation moved far from the starting structure."]}, "run_times": {"this_property": ["r²SCAN single point with band energies, 5 runs (20 atoms, 36 k-points): from 9 s (bands at 63 k-points) to 64 s (bands at 293 k-points) on 16 vCPUs, summing to 2.7 min.", "BoltzTraP2, band interpolation and Boltzmann transport (20 atoms, 10 bands, 539 irreducible k-points): 5 s on 4 vCPUs (AMD EPYC).", "Together these used 44 vCPU-minutes."]}}